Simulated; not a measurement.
{"material": "amorphous SiO₂/largely crystalline HfO₂ with an oxide layer of In, at 10.9×10¹⁴ cations/cm²", "family": "thinner and thicker dipole layers between amorphous silica and largely crystalline hafnia", "design": {"dopant": "In", "codopant": null, "share": 50, "cations": 12}, "added_cations_1e14_per_cm2": {"In": 10.88}, "method": "Learned potentials made this structure. NEP89 quenched the two films, and PET-MAD relaxed them, and then, with every mass set to 25 u, melted the middle of the stack at 5000 K, held it at 3200 K for 4.5 ps, cooled it to 1400 K in 9 ps and then to 100 K, and relaxed it. r²SCAN at 500 eV (PAW, Γ point, dipole correction) then relaxed it for up to 12 steps, towards 0.12 eV/Å. Atoms tagged 0 stayed where the potentials put them, and those tagged 2 moved as one body. The undoped stacks' and crystalline oxides' values were calculated beforehand in the DFT code, with the same PAW files. A threshold shift is the vacuum step of a blank, which is the same stack with a layer of HfO₂, less this stack's. The blank's layer has as many cations as this one. What HSE06 adds to the blank is taken from a blank with eight. No cell was tested for whether bonds still join the silica to the hafnia.", "check_against_measurements": "At this dose the method failed its check. With La, Al and Y, mean shifts from the blank were 0.37 V off, where predicting no shift gives 0.29, though the three came out in the measured order. From the stack with no layer, which wasn't the check's zero, they were 0.20 V off. The measured values were interpolated or scaled from other doses, and the other elements and quantities are unchecked at this one. No measured shift was compared for In.", "limits": "There is no silicon channel, gate metal or fixed charge, and the layer was put at the interface by hand. The potentials have no explicit long-range electrostatics. PET-MAD's energies favour large dipoles more than r²SCAN's do, so it probably exaggerates differences between layers. The slab's free faces can set its gap. The melt's height is fixed by an assumed volume for each oxide, which the added thickness mostly repeats.", "note": "This is one small glass. Its step scatters from glass to glass by 0.6 to 1.2 V, depending on the layer, so only the mean of many is a prediction. A state's shares are as the DFT code divides it among the atoms, and another division would give other shares.", "zero_of_the_shifts": "The blank only adds HfO₂ to HfO₂, which should shift nothing, yet its vacuum step lies 0.41 ± 0.05 V from that of the stack with no layer, for an unknown cause. So the zero of these shifts is unsure by about that much, and those from the blank were mostly more negative than the measured ones. This layer's mean shift is negative from the blank and positive from the stack with no layer, so the calculation doesn't show which way it moves a threshold.", "threshold_shift_of_all_cells_V": {"mean": -0.212, "standard_error": 0.07, "cells": 126, "mean_from_the_stack_with_no_layer": 0.197}, "r2SCAN": {"vacuum_step_hafnia_less_silica_eV": -0.283, "slab_gap_eV": 1.713, "highest_filled_state_shares": {"O": 0.95, "Si": 0.0, "Hf": 0.05, "In": 0.0}, "lowest_empty_state_shares": {"O": 0.55, "Si": 0.04, "Hf": 0.01, "In": 0.4}, "threshold_shift_V": -0.774, "largest_force_left_eV_per_angstrom": 0.106, "dopants": {"In": {"effective_coordination_number": 4.52, "oxygen_bond_angstrom": 2.131, "share_of_its_oxygens_on_Si": 0.43, "share_of_its_oxygens_on_Hf": 0.51}}, "Si_O_Si_bridges": 40, "oxygens_on_one_Si": 17, "O_O_bonds": 0}, "structure_from_the_learned_potentials": {"cell_angstrom": [10.5, 10.5, 30.0], "elements": "O Si O O Si O O O Si O O O Si Si O O Si O O Si Si Si O O O O O O O Si Si O O Si O Si Si O Si O O O O O O O Si O O Si O Si O Si O Si O O O Si O O O Si O O Si Si O O O O O O Hf O O Hf O Hf O Hf O O Hf O O O O O O Hf O O Hf Hf O O Hf O Hf O O O O O O Hf Hf Hf O Hf O Hf Hf O Hf O O O O Hf O O O Hf Hf O O Hf O O O Hf O O Hf O O O Hf O O O O O O O O O O In O In O In In In In In O In O O O O In In O In O O O In", "tags": "111010011110011110000000011011011100110100001000111110100110100100001011222122221211212122112121111122112111112221121122112212211222121112221221111111111111111111111111111111", "positions_angstrom": [[5.055, 1.706, 12.065], [0.383, 3.163, 19.436], [5.374, 5.541, 9.566], [5.727, 4.44, 7.193], [2.703, 6.554, 13.565], [9.86, 3.636, 5.793], [4.069, 10.345, 7.532], [6.816, 6.816, 8.477], [1.234, 0.332, 11.225], [5.862, 1.402, 8.869], [10.451, 3.442, 12.694], [3.89, 1.062, 5.19], [5.192, 7.603, 5.978], [6.542, 1.073, 12.364], [1.47, 7.096, 10.215], [3.165, 5.744, 8.833], [1.596, 5.928, 9.074], [2.062, 2.992, 5.542], [9.553, 6.292, 5.951], [6.739, 4.906, 8.351], [4.602, 10.347, 5.987], [10.162, 10.208, 6.419], [0.714, 2.523, 7.73], [4.682, 3.587, 5.105], [3.867, 2.398, 7.448], [2.025, 9.566, 10.664], [2.289, 1.294, 12.049], [0.279, 1.008, 5.622], [8.786, 2.031, 8.993], [7.871, 8.018, 8.93], [3.622, 2.554, 5.828], [9.942, 6.61, 16.216], [3.406, 3.512, 11.23], [10.264, 9.897, 13.551], [6.201, 0.14, 6.154], [4.479, 6.776, 8.821], [2.608, 8.054, 10.82], [0.706, 1.499, 10.132], [4.22, 1.172, 8.474], [3.482, 1.213, 9.883], [7.399, 4.626, 5.217], [4.439, 8.884, 5.28], [8.222, 4.952, 7.664], [5.248, 6.187, 5.183], [1.374, 5.608, 13.25], [1.017, 6.368, 7.659], [5.783, 4.693, 5.601], [9.318, 7.638, 8.287], [2.838, 7.695, 12.386], [0.908, 4.174, 13.869], [4.043, 7.868, 10.012], [3.661, 1.898, 11.355], [10.38, 9.18, 16.826], [8.778, 4.847, 6.118], [6.382, 10.002, 12.738], [7.301, 9.563, 6.657], [8.658, 9.953, 5.878], [10.388, 10.498, 12.021], [6.671, 7.9, 14.49], [10.303, 7.266, 7.043], [7.379, 1.457, 11.027], [10.142, 0.188, 7.973], [4.367, 7.405, 7.348], [7.217, 2.092, 9.525], [7.586, 9.566, 8.26], [0.325, 8.695, 6.389], [10.347, 1.604, 8.741], [0.586, 2.57, 6.114], [6.907, 3.696, 9.507], [6.732, 8.081, 6.254], [7.888, 8.176, 10.521], [0.802, 4.634, 9.597], [8.794, 9.414, 22.88], [5.294, 6.691, 23.08], [1.795, 8.165, 24.465], [4.524, 3.095, 20.256], [3.536, 1.769, 24.889], [0.041, 0.329, 23.359], [5.288, 4.162, 22.883], [0.041, 5.578, 23.366], [2.171, 3.213, 14.005], [5.296, 8.164, 24.47], [0.587, 8.262, 19.968], [6.873, 5.027, 18.926], [7.042, 0.327, 23.366], [1.597, 6.819, 18.189], [7.04, 1.767, 24.894], [4.108, 0.605, 14.517], [0.044, 9.46, 24.832], [1.792, 6.69, 23.077], [0.104, 5.894, 21.231], [5.236, 4.866, 20.305], [1.791, 1.441, 23.073], [7.028, 9.969, 21.094], [8.788, 2.914, 24.47], [8.913, 9.29, 20.752], [10.492, 10.446, 21.302], [9.976, 0.613, 14.57], [6.288, 6.568, 17.856], [5.202, 0.007, 19.066], [1.789, 2.913, 24.466], [7.048, 9.46, 24.842], [7.825, 7.992, 17.379], [8.954, 10.222, 18.938], [3.544, 7.021, 24.889], [2.747, 4.337, 16.477], [3.593, 0.162, 21.242], [5.069, 9.254, 20.707], [9.155, 4.759, 16.663], [10.08, 7.601, 18.168], [0.041, 1.766, 24.89], [3.542, 5.578, 23.364], [8.793, 6.691, 23.078], [1.815, 9.806, 20.657], [1.83, 6.471, 20.24], [8.791, 1.444, 23.077], [3.114, 6.149, 16.975], [3.177, 8.179, 20.555], [3.546, 9.463, 24.841], [0.046, 7.018, 24.894], [9.484, 3.538, 20.153], [8.756, 5.369, 20.389], [5.3, 9.411, 22.884], [5.292, 1.44, 23.08], [5.927, 8.058, 19.24], [8.795, 8.164, 24.467], [7.041, 5.576, 23.368], [5.167, 3.59, 14.935], [1.995, 10.406, 18.728], [3.541, 0.327, 23.363], [7.032, 4.209, 24.844], [1.798, 9.412, 22.88], [6.95, 5.483, 21.317], [5.288, 2.915, 24.469], [3.982, 9.327, 16.571], [8.71, 7.477, 19.894], [3.716, 0.374, 17.801], [8.783, 4.163, 22.886], [7.046, 7.017, 24.895], [1.789, 4.162, 22.883], [3.376, 2.72, 15.537], [0.034, 4.209, 24.84], [3.537, 4.212, 24.841], [6.626, 5.898, 12.598], [8.262, 2.94, 16.038], [6.824, 0.118, 16.263], [4.994, 6.538, 16.298], [1.247, 2.0, 20.22], [0.023, 2.649, 17.91], [1.158, 9.189, 13.882], [4.348, 5.858, 18.668], [5.564, 9.655, 14.883], [4.622, 1.991, 17.052], [1.268, 3.513, 11.121], [3.432, 5.492, 21.221], [5.029, 5.066, 11.536], [9.137, 2.408, 14.213], [0.223, 0.587, 17.626], [6.394, 2.162, 15.853], [5.892, 5.646, 14.619], [9.532, 5.565, 18.452], [7.293, 8.032, 12.424], [9.075, 8.765, 13.554], [7.2, 1.862, 13.63], [1.506, 4.415, 19.56], [2.676, 7.084, 15.08], [2.48, 9.884, 15.166], [2.651, 3.248, 21.035], [7.421, 5.57, 16.158], [7.032, 9.792, 18.219], [2.131, 1.113, 16.377], [4.039, 5.635, 13.307], [10.348, 4.112, 15.075], [8.681, 8.088, 15.492]]}, "structure_after_r2SCAN": {"cell_angstrom": [10.5, 10.5, 30.0], "elements": "O Si O O Si O O O Si O O O Si Si O O Si O O Si Si Si O O O O O O O Si Si O O Si O Si Si O Si O O O O O O O Si O O Si O Si O Si O Si O O O Si O O O Si O O Si Si O O O O O O Hf O O Hf O Hf O Hf O O Hf O O O O O O Hf O O Hf Hf O O Hf O Hf O O O O O O Hf Hf Hf O Hf O Hf Hf O Hf O O O O Hf O O O Hf Hf O O Hf O O O Hf O O Hf O O O Hf O O O O O O O O O O In O In O In In In In In O In O O O O In In O In O O O In", "tags": "111010011110011110000000011011011100110100001000111110100110100100001011222122221211212122112121111122112111112221121122112212211222121112221221111111111111111111111111111111", "positions_angstrom": [[5.096, 1.762, 12.016], [0.402, 3.219, 19.298], [5.381, 5.534, 9.542], [5.727, 4.44, 7.193], [2.719, 6.63, 13.52], [9.86, 3.636, 5.793], [4.069, 10.345, 7.532], [6.825, 6.816, 8.466], [1.263, 0.362, 11.193], [5.865, 1.404, 8.845], [10.433, 3.541, 12.643], [3.89, 1.062, 5.19], [5.192, 7.603, 5.978], [6.557, 1.074, 12.316], [1.483, 7.152, 10.19], [3.161, 5.758, 8.847], [1.592, 5.953, 9.084], [2.062, 2.992, 5.542], [9.553, 6.292, 5.951], [6.739, 4.906, 8.351], [4.602, 10.347, 5.987], [10.162, 10.208, 6.419], [0.714, 2.523, 7.73], [4.682, 3.587, 5.105], [3.867, 2.398, 7.448], [2.064, 9.613, 10.613], [2.303, 1.333, 12.024], [0.279, 1.008, 5.622], [8.788, 2.042, 8.957], [7.871, 8.016, 8.923], [3.622, 2.554, 5.828], [9.927, 6.638, 16.1], [3.438, 3.541, 11.191], [10.278, 9.942, 13.457], [6.201, 0.14, 6.154], [4.479, 6.776, 8.821], [2.635, 8.1, 10.784], [0.736, 1.53, 10.105], [4.22, 1.172, 8.474], [3.496, 1.23, 9.88], [7.399, 4.626, 5.217], [4.439, 8.884, 5.28], [8.222, 4.952, 7.664], [5.248, 6.187, 5.183], [1.382, 5.699, 13.214], [1.017, 6.368, 7.659], [5.783, 4.693, 5.601], [9.318, 7.638, 8.287], [2.882, 7.762, 12.342], [0.917, 4.256, 13.813], [4.071, 7.894, 9.986], [3.686, 1.932, 11.341], [10.382, 9.216, 16.689], [8.778, 4.847, 6.118], [6.355, 10.008, 12.659], [7.301, 9.563, 6.657], [8.658, 9.953, 5.878], [10.385, 10.54, 11.929], [6.705, 7.943, 14.43], [10.303, 7.266, 7.043], [7.405, 1.442, 10.985], [10.142, 0.188, 7.973], [4.367, 7.405, 7.348], [7.223, 2.089, 9.5], [7.586, 9.566, 8.26], [0.325, 8.695, 6.389], [10.347, 1.604, 8.741], [0.586, 2.57, 6.114], [6.916, 3.694, 9.497], [6.732, 8.081, 6.254], [7.91, 8.181, 10.507], [0.797, 4.674, 9.625], [8.813, 9.442, 22.749], [5.314, 6.719, 22.948], [1.814, 8.193, 24.334], [4.52, 3.095, 20.093], [3.556, 1.797, 24.758], [0.06, 0.356, 23.228], [5.307, 4.189, 22.751], [0.06, 5.605, 23.235], [2.18, 3.28, 13.868], [5.316, 8.192, 24.338], [0.584, 8.293, 19.867], [6.91, 5.039, 18.822], [7.062, 0.355, 23.235], [1.619, 6.863, 18.09], [7.059, 1.794, 24.763], [4.103, 0.607, 14.382], [0.064, 9.488, 24.701], [1.812, 6.718, 22.946], [0.124, 5.925, 21.11], [5.258, 4.857, 20.195], [1.81, 1.469, 22.942], [7.055, 9.998, 20.937], [8.808, 2.941, 24.339], [8.948, 9.327, 20.641], [10.513, 10.496, 21.169], [9.992, 0.652, 14.481], [6.306, 6.586, 17.766], [5.216, 0.045, 18.948], [1.808, 2.94, 24.335], [7.067, 9.488, 24.711], [7.832, 8.03, 17.287], [9.002, 10.245, 18.804], [3.563, 7.049, 24.758], [2.788, 4.407, 16.312], [3.604, 0.199, 21.092], [5.076, 9.281, 20.593], [9.171, 4.797, 16.588], [10.098, 7.634, 18.074], [0.06, 1.794, 24.759], [3.561, 5.605, 23.233], [8.812, 6.719, 22.947], [1.824, 9.829, 20.541], [1.84, 6.502, 20.143], [8.81, 1.472, 22.946], [3.137, 6.199, 16.892], [3.191, 8.205, 20.444], [3.566, 9.491, 24.709], [0.065, 7.046, 24.762], [9.506, 3.584, 20.019], [8.769, 5.407, 20.288], [5.319, 9.439, 22.753], [5.312, 1.468, 22.949], [5.915, 8.082, 19.132], [8.814, 8.192, 24.336], [7.061, 5.604, 23.236], [5.19, 3.609, 14.801], [1.981, 10.421, 18.597], [3.561, 0.355, 23.232], [7.051, 4.237, 24.712], [1.818, 9.44, 22.748], [6.958, 5.512, 21.195], [5.308, 2.943, 24.337], [4.003, 9.41, 16.498], [8.712, 7.514, 19.782], [3.719, 0.449, 17.729], [8.802, 4.191, 22.754], [7.065, 7.045, 24.763], [1.808, 4.19, 22.752], [3.391, 2.766, 15.407], [0.053, 4.237, 24.708], [3.556, 4.24, 24.709], [6.632, 5.903, 12.543], [8.283, 2.976, 15.936], [6.848, 0.145, 16.178], [5.007, 6.626, 16.198], [1.263, 2.04, 20.055], [0.021, 2.715, 17.772], [1.197, 9.272, 13.742], [4.384, 5.857, 18.542], [5.561, 9.674, 14.834], [4.633, 2.039, 16.923], [1.303, 3.521, 11.118], [3.459, 5.513, 21.09], [5.039, 5.054, 11.523], [9.169, 2.457, 14.131], [0.215, 0.635, 17.522], [6.42, 2.187, 15.754], [5.91, 5.676, 14.563], [9.567, 5.621, 18.357], [7.3, 8.053, 12.394], [9.102, 8.805, 13.467], [7.231, 1.85, 13.576], [1.534, 4.459, 19.431], [2.685, 7.2, 15.02], [2.474, 9.914, 15.105], [2.664, 3.261, 20.92], [7.407, 5.571, 16.099], [7.048, 9.824, 18.144], [2.141, 1.184, 16.27], [4.04, 5.696, 13.266], [10.394, 4.16, 15.036], [8.729, 8.195, 15.427]]}, "run_times": ["melt and quench of 2 cells with the learned potential PET-MAD, 64 runs (174 atoms): 3,226 to 5,689 s each on 4 vCPUs (AMD EPYC, Intel Xeon).", "r²SCAN relaxation, 127 runs (174 atoms): 132 to 1,174 s each on 16 vCPUs (AMD EPYC, Intel Xeon).", "HSE06 single point, 4 runs (174 atoms): 539 to 1,012 s each on 16 vCPUs (AMD EPYC, Intel Xeon)."]}